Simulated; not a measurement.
{"series": "V through openings in monolayer 1T-TiS₂", "what_changes": "the opening", "about": "These values are gathered from the members' own records, and the series may have further members that aren't given here. A pair of members is compared in the methods that have both. The methods disagree on it if two put it in opposite orders, each by more than any stated margin, and it's otherwise too close to tell if one is within that margin. Signs are counted likewise. A percentage is null where the mean size is within the margin. Agreement between methods doesn't show that they're right.", "quantities": [{"quantity": "the barrier for one neutral atom to pass through, from where it lands on the upper face (0 where it falls into the opening; a low one can hide a deep trap, as it leaves out the energy to get away), in eV", "methods_and_checks": ["Plane-wave PAW DFT in our DFT code, on a neutral, free-standing sheet. r²SCAN+rVV10 (in TaS₂ and NbS₂, rev-vdW-DF2) relaxed the minima and paths, which the learned potential PET-MAD-S 1.6 proposed, and the other functionals are single points at its structures. The barriers are unchecked, as we found no measured one for a metal's passage through a known opening. Against related measurements, mostly on supported sheets or bulk crystals, r²SCAN+rVV10 missed two of our marks. Taking a top under the free atom's energy plus 0.3 eV as passable, it gave 4 of 5 reported outcomes (3 of them inferred with DFT's help), but not the only one that was blocked, Au at bilayer silica. For K on graphene it gave a binding 46% (0.46 eV) stronger, and a height just over 7% lower, than those on graphite, against marks of 25% and 7%. It met our marks on 6 bond lengths in graphene's holes (1.2% off on average; 4 are EXAFS fits of N-doped carbon powders) and on adatoms' sites and magnetism (5 of 6 right, but not Co's site). The search can miss a lower path or minimum. A second one, with other random starts and twice the effort, moved 5 of 58 random cases' barriers by over 0.1 eV: one down by 0.4 eV (53%), and four up by 8 to 14%. Another learned potential led DFT to a barrier over 0.1 eV lower in 2 of 27 (by 4 to 5%), and to such a deeper minimum in 1 of 28 (by 7% of its binding). Cells about twice as large moved 10 barriers by 0.05 eV on average (1.5% of their mean, but 45% of the smallest), and their binding energies by up to 7%, though the cases that depend most on the k-mesh weren't among them. In 4 cases VASP, on the same structures, differed by up to 0.02 eV in the barrier (at most 8%) and up to 0.13 eV in the binding energy (29% of that one)."], "members": [{"member": "no defect", "r²SCAN+rVV10": 1.88, "HSE06+rVV10": 2.0, "rev-vdW-DF2": 1.33, "RPBE": 1.44}, {"member": "one S vacancy in the upper face", "note": "A trap lies on the path, out of which the atom has to climb about 1.4 eV in r²SCAN+rVV10, more than the barrier from above. In r²SCAN+rVV10 the cell's moment is 1 μB at the upper landing and 3 at the top, so the barrier assumes that the spin changes freely on the way.", "r²SCAN+rVV10": 1.04, "HSE06+rVV10": 1.33, "rev-vdW-DF2": 0.42, "RPBE": 0.64}, {"member": "two S vacancies, one in each face and as close as they can be", "note": "In r²SCAN+rVV10 the cell's moment is 1 μB at the upper landing and 5 at the top, so the barrier assumes that the spin changes freely on the way. ", "r²SCAN+rVV10": 1.15, "HSE06+rVV10": 1.11, "rev-vdW-DF2": 0.9, "RPBE": 1.05}], "agreement": {"margin": 0.1, "all methods": {"on_each_member's_sign": {"agree": 3, "disagree": 0}, "on_each_pair's_order": {"agree": 2, "disagree": 1}}, "HSE06+rVV10 against r²SCAN+rVV10": {"on_each_member's_sign": {"agree": 3, "disagree": 0}, "on_each_pair's_order": {"agree": 2, "disagree": 1}, "mean_difference": 0.123, "mean_absolute_difference_as_percent_of_the_mean_size": 11.1, "mean_absolute_difference_in_changes_between_members_as_percent_of_their_mean_size": 39.3}, "rev-vdW-DF2 against r²SCAN+rVV10": {"on_each_member's_sign": {"agree": 3, "disagree": 0}, "on_each_pair's_order": {"agree": 3, "disagree": 0}, "mean_difference": -0.473, "mean_absolute_difference_as_percent_of_the_mean_size": 34.9, "mean_absolute_difference_in_changes_between_members_as_percent_of_their_mean_size": 44.0}, "RPBE against r²SCAN+rVV10": {"on_each_member's_sign": {"agree": 3, "disagree": 0}, "on_each_pair's_order": {"agree": 3, "disagree": 0}, "mean_difference": -0.313, "mean_absolute_difference_as_percent_of_the_mean_size": 23.1, "mean_absolute_difference_in_changes_between_members_as_percent_of_their_mean_size": 40.5}}}, {"quantity": "the atom's binding energy in the deepest minimum that was found at the opening with the sheet's atoms in their places, from the free atom (positive where it binds), in eV", "methods_and_checks": ["Plane-wave PAW DFT in our DFT code, on a neutral, free-standing sheet. r²SCAN+rVV10 (in TaS₂ and NbS₂, rev-vdW-DF2) relaxed the minima and paths, which the learned potential PET-MAD-S 1.6 proposed, and the other functionals are single points at its structures. The barriers are unchecked, as we found no measured one for a metal's passage through a known opening. Against related measurements, mostly on supported sheets or bulk crystals, r²SCAN+rVV10 missed two of our marks. Taking a top under the free atom's energy plus 0.3 eV as passable, it gave 4 of 5 reported outcomes (3 of them inferred with DFT's help), but not the only one that was blocked, Au at bilayer silica. For K on graphene it gave a binding 46% (0.46 eV) stronger, and a height just over 7% lower, than those on graphite, against marks of 25% and 7%. It met our marks on 6 bond lengths in graphene's holes (1.2% off on average; 4 are EXAFS fits of N-doped carbon powders) and on adatoms' sites and magnetism (5 of 6 right, but not Co's site). The search can miss a lower path or minimum. A second one, with other random starts and twice the effort, moved 5 of 58 random cases' barriers by over 0.1 eV: one down by 0.4 eV (53%), and four up by 8 to 14%. Another learned potential led DFT to a barrier over 0.1 eV lower in 2 of 27 (by 4 to 5%), and to such a deeper minimum in 1 of 28 (by 7% of its binding). Cells about twice as large moved 10 barriers by 0.05 eV on average (1.5% of their mean, but 45% of the smallest), and their binding energies by up to 7%, though the cases that depend most on the k-mesh weren't among them. In 4 cases VASP, on the same structures, differed by up to 0.02 eV in the barrier (at most 8%) and up to 0.13 eV in the binding energy (29% of that one)."], "members": [{"member": "no defect", "r²SCAN+rVV10": 4.7, "HSE06+rVV10": 4.07, "rev-vdW-DF2": 4.99, "RPBE": 4.42}, {"member": "one S vacancy in the upper face", "note": "In r²SCAN+rVV10 a minimum with an atom of the sheet out of its place lies 0.17 eV deeper.", "r²SCAN+rVV10": 4.34, "HSE06+rVV10": 4.1, "rev-vdW-DF2": 4.39, "RPBE": 3.89}, {"member": "two S vacancies, one in each face and as close as they can be", "note": "In r²SCAN+rVV10 a minimum with an atom of the sheet out of its place lies 0.26 eV deeper. In its deepest minimum the guest has opened a bond of the sheet, and pushed one S 1.9 Å from its site. That minimum still counts, as each atom keeps at least half of its bonds. ", "r²SCAN+rVV10": 4.36, "HSE06+rVV10": 4.13, "rev-vdW-DF2": 4.83, "RPBE": 4.14}], "agreement": {"margin": 0.1, "all methods": {"on_each_member's_sign": {"agree": 3, "disagree": 0}, "on_each_pair's_order": {"agree": 0, "disagree": 0, "too_close_to_tell": 3}}, "HSE06+rVV10 against r²SCAN+rVV10": {"on_each_member's_sign": {"agree": 3, "disagree": 0}, "on_each_pair's_order": {"agree": 0, "disagree": 0, "too_close_to_tell": 3}, "mean_difference": -0.367, "mean_absolute_difference_as_percent_of_the_mean_size": 8.2, "mean_absolute_difference_in_changes_between_members_as_percent_of_their_mean_size": 111.1}, "rev-vdW-DF2 against r²SCAN+rVV10": {"on_each_member's_sign": {"agree": 3, "disagree": 0}, "on_each_pair's_order": {"agree": 2, "disagree": 0, "too_close_to_tell": 1}, "mean_difference": 0.27, "mean_absolute_difference_as_percent_of_the_mean_size": 6.0, "mean_absolute_difference_in_changes_between_members_as_percent_of_their_mean_size": 116.7}, "RPBE against r²SCAN+rVV10": {"on_each_member's_sign": {"agree": 3, "disagree": 0}, "on_each_pair's_order": {"agree": 2, "disagree": 0, "too_close_to_tell": 1}, "mean_difference": -0.317, "mean_absolute_difference_as_percent_of_the_mean_size": 7.1, "mean_absolute_difference_in_changes_between_members_as_percent_of_their_mean_size": 63.9}}}]}